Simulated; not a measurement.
{"formula": "BaAl2O(BO3)2", "space_group": "R32", "property": "point defect", "of": {"defect": "interstitial O"}, "method": {"name": "HSE06 supercell at one k-point, with the atoms held where r²SCAN left them after a search in PBEsol, and corrected for its size", "program": "VASP 6.6.1, with our DFT code for the band gap and the permittivities, and pydefect 0.10.1 for the correction", "known_error": "This sort of defect wasn't checked systematically, but donors' levels deeper than 0.1 eV were 0.3 eV from measured ones on average, and anion vacancies' 0.5 eV."}, "notes": ["Charges from +2 to −2 were calculated, in a supercell of 48 atoms whose images lie 10.0 Å apart. There, at one mean-value k-point, away from Γ, VASP relaxed 16 defect structures with PBEsol, and then, with r²SCAN, the best at each charge that the defect held. A relaxation stops, often at its first step in the second functional, once it is predicted to gain under 4 meV more in the first or 8 meV in the second, and that gain is counted. One that runs out of steps may have up to 50 meV left. The size correction (after Kumagai and Oba) uses a static permittivity of 4.9 to 6.2 by axis.", "Each charge's spin was chosen at a k-point that splits degenerate levels, and in PBEsol unless another came close there, so a higher one may be the true one. Only its likeliest places were calculated, so a lower one may have been missed. Only the nearest neighbours are listed, so longer bonds may be left out.", "The remaining notes are on the crystal's structure and ground state.", "The gap in r²SCAN is typically 20 to 30% too narrow, by our tests."], "caution": "Some of these results are doubtful; see the notes after them.", "values": {"host_band_gap_eV": 6.39, "stable_charges": [1, 0, -1, -2], "transition_levels": [{"charges": "+1/0", "above_valence_band_eV": 0.98, "below_conduction_band_eV": 5.41}, {"charges": "0/-1", "above_valence_band_eV": 3.15, "below_conduction_band_eV": 3.24}, {"charges": "-1/-2", "above_valence_band_eV": 3.54, "below_conduction_band_eV": 2.85}]}, "structure": {"cell": {"a": 5.022, "c": 24.519}, "sites": [["Ba", "3a", 0, 0, 0], ["Al", "6c", 0, 0, 0.4315], ["B", "6c", 0, 0, 0.2632], ["O", "3b", 0, 0, 0.5], ["O", "18f", 0.0269, 0.5748, 0.9328]], "relaxed_in": "r²SCAN", "starting_structure": "a calculated one from the Materials Project"}, "ground_state": {"method": "r²SCAN", "program": "our DFT code", "energy_above_hull_meV_per_atom": 18, "magnetic_order": "none"}, "notes_on_the_results": {"notes": ["VASP then ran HSE06 on four of the defect's structures and on the perfect cell, with the atoms held. Those are the states that were stable in r²SCAN or might become so, and the hybrid hasn't tested any other charge. The valence-band top is the perfect cell's highest level, moved by r²SCAN's step from its k-point to the true top, and the gap of 6.4 eV is HSE06's by our DFT code.", "As the Fermi level rises through the gap, the defect's charge goes from +1 to 0, then −1, then −2. (+1/0) lies 0.98 eV above the valence-band top and 5.41 eV below the conduction-band bottom. (0/−1) lies 3.15 eV above the valence-band top and 3.24 eV below the conduction-band bottom. (−1/−2) lies 3.54 eV above the valence-band top and 2.85 eV below the conduction-band bottom.", "Counting from the valence-band top, the study from r²SCAN's energies, in the same gap, has (+1/0) at 0.87 eV; (0/−1) at 3.06 eV; (−1/−2) at 3.57 eV.", "At a charge of −2, it has 1 B at 1.42 Å and 1 Al at 1.82 Å, and one O atom has moved 0.8 Å away from it. At a charge of −1, with one unpaired electron and 96% of the atoms' spin on two O, it has 1 B at 1.47 Å and 1 Al at 1.84 Å, and one O atom has moved 0.7 Å away from it. At a charge of 0, it has 1 O at 1.57 Å and 2 Al at 1.82 to 1.90 Å, and one O atom has moved 0.8 Å away from it. At a charge of +1, with one unpaired electron and 77% of the atoms' spin on one O, it has 1 O at 1.38 Å.", "At a charge of +1, HSE06 leaves a force of 1.0 eV/Å, net of any in the perfect cell, on an atom, so that state might gain up to some tenths of an eV by relaxing.", "In the study in r²SCAN, the last hole at a charge of +1 is bound hardly more deeply, if at all, than one that traps itself in the perfect crystal, which gains 1.17 eV with its self-interaction avoided. So it may belong or pass to the host, and that charge may not be stable. HSE06 often makes so wide a gap too narrow, by a few tenths of an eV or, in the widest, by over 2 eV, so levels may lie further from one edge or both than is given, and one just inside the true gap may be missed."]}, "run_times": {"this_property": ["Our DFT code, r²SCAN single point (12 atoms, 64 k-points): 7 s on 4 vCPUs (AMD EPYC).", "Our DFT code, HSE06 single point with band energies (12 atoms, 32 k-points, bands at 1 k-point): 22 s on 16 vCPUs (AMD EPYC).", "Our DFT code, r²SCAN single point with band energies (12 atoms, 108 k-points, bands at 4 k-points): 10 s on 4 vCPUs (AMD EPYC).", "Our DFT code, r²SCAN DFPT Γ-point phonons, permittivity and Born charges with their ground state (12 atoms, 64 k-points, further k-points of its own for the field's response): 19 s on 16 vCPUs (AMD EPYC).", "pydefect, finite-size charge corrections, 18 runs: 2 to 5 s each on 4 vCPUs, summing to 49 s.", "Its runs, timed or not, include those on the perfect crystal, and the semilocal search for the defect's structures."]}}